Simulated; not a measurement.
{"formula": "Ca4Mg4Fe3H22", "space_group": "P-43m", "property": "orbital make-up of the electronic states", "method": {"name": "r²SCAN, with Löwdin's projections of the states", "program": "our DFT code", "known_error": "In our tests on 61 crystals, our DFT code and VASP agreed within 0.05 eV on a centre and 1 point on a share nine times in ten, but another choice of orbitals often changes a share by 10 to 60% of itself, and typically moves a centre by 0.1 eV, or by 0.3 for an early metal's d and 0.7 for a metal's p."}, "notes": ["Our DFT code projects the states on free atoms' orbitals, made orthogonal by Löwdin's method, and our own script averages over energy, so counts and shares are approximate.", "A shell's centre is the mean energy of the middle 80% of its filled states, over all its element's atoms, and its marks are the means around their 10% and 90% points. Its count includes its share of the bonds, so a formally empty shell has one too.", "Energies are from the valence-band top, and states are counted down to −12 eV. A shell may have gaps between its marks, so its centre is a mean and needn't be a level. Weight in a distant band can pull a mark far out, and the centre too.", "The shares of the highest filled and the lowest empty state are means over any states that are degenerate with them. Those within 0.3 eV can differ, since a flatter band nearby can outweigh that state.", "The rest of the states lies in shells that aren't named, such as most elements' outer s, or in no orbital, as between the atoms. Most metals' empty p shells aren't projected on, so their neighbours' counts and shares take in part of that weight.", "The empty d shell of Ca is projected on for the shares, and not for the counts.", "The d shell of Ca is wide enough to take in part of the neighbours' states, so its weight in the filled states can be too high.", "The remaining notes are on the crystal's structure and ground state.", "The gap in r²SCAN is typically 20 to 30% too narrow, by our tests."], "structure": {"cell": {"a": 6.635}, "sites": [["Ca", "4e", 0.2075, 0.2075, 0.2075], ["Mg", "4e", 0.711, 0.711, 0.711], ["Fe", "3c", 0, 0.5, 0.5], ["H", "4e", 0.8712, 0.8712, 0.8712], ["H", "6g", 0.2363, 0.5, 0.5], ["H", "12h", 0.263, 0.5, 0]], "relaxed_in": "r²SCAN", "starting_structure": "a calculated one from the Materials Project"}, "values": {"filled_shells": {"Fe 3d": {"electrons_per_atom": 7.3, "centre_eV": -0.72, "lower_mark_eV": -3.6, "upper_mark_eV": -0.1}, "H 1s": {"electrons_per_atom": 1.5, "centre_eV": -3.58, "lower_mark_eV": -6.3, "upper_mark_eV": -2.0}}, "shares_within_0.3_eV_of_the_valence_band_top_percent": {"Fe 3d": 91, "Ca 3d": 3, "H 1s": 2, "the rest": 4}, "shares_within_0.3_eV_of_the_conduction_band_bottom_percent": {"Fe 3d": 57, "Ca 3d": 20, "H 1s": 13, "the rest": 9}, "shares_of_the_highest_filled_state_percent": {"Fe 3d": 96, "Ca 3d": 2, "the rest": 2}, "shares_of_the_lowest_empty_state_percent": {"Fe 3d": 66, "Ca 3d": 14, "H 1s": 12, "the rest": 8}}, "ground_state": {"method": "r²SCAN", "program": "our DFT code", "energy_above_hull_meV_per_atom": 0, "magnetic_order": "none"}, "run_times": {"this_property": ["Our DFT code, r²SCAN single point with density of states, 2 runs (33 atoms, 4×4×4 k-mesh, 9×9×9 k-mesh for the density of states): 19 to 20 s each on 16 vCPUs (AMD EPYC).", "Of these, the runs added for the analysis of the shells (methods run: r²SCAN) used 5.1 vCPU-minutes.", "Of these, the runs added for the analysis of the band edges (methods run: r²SCAN) used 5.3 vCPU-minutes.", "A calculation may also rest on runs that weren't added for it."]}}